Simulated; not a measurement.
{"formula": "NaPbSI", "space_group": "R3m", "property": "band gap", "method": {"name": "HSE06, without phonons or spin–orbit coupling, but for the values that name the coupling", "program": "dft", "known_error": "In our tests on ten halides of Tl or Pb, HSE06 without spin–orbit coupling missed the measured gap by 0.3 eV on average, either way."}, "notes": ["HSE06's band edges were sought on its k-mesh, at points where the ground state's bands lie at or near their edges, and where its own levels pointed to a narrower gap. So a place that symmetry doesn't fix is usually taken from those bands, and is only rough.", "The change that spin–orbit coupling makes to the gap is from HSE06 made self-consistent with it.", "In our tests on five halides of Tl or Pb, HSE06's gap with the coupling was 0.4 to 1.0 eV narrower than the measured one.", "Coordinates of k are in the reciprocal axes of the conventional cell."], "values": {"band_gap_eV": 2.92, "gap_type": "indirect", "valence_top_at": "near k = (0.05, 0.08, 1.46)", "conduction_bottom_at": "zone-boundary point k = (0, 0.5, 1)", "least_direct_gap_eV": 3.06, "least_direct_gap_at": "zone-boundary point k = (0, 0, 1.5)", "band_gap_with_spin_orbit_eV": 2.37, "least_direct_gap_with_spin_orbit_eV": 2.41}, "structure": {"cell": {"a": 4.256, "c": 22.361}, "sites": [["Na", "3a", 0, 0, 0], ["Pb", "3a", 0, 0, 0.4699], ["S", "3a", 0, 0, 0.7385], ["I", "3a", 0, 0, 0.2438]], "relaxed_in": "r²SCAN+rVV10", "starting_structure": "a calculated one from the Alexandria database"}, "ground_state": {"method": "r²SCAN+rVV10", "program": "dft", "energy_above_hull_meV_per_atom": 48, "band_gap_eV": 2.55, "band_gap_with_spin_orbit_eV": 2.03, "magnetic_order": "none"}, "run_times": {"this_property": ["HSE06 single point with band energies, 2 runs (4 atoms): 10 s (81 k-points, bands at 7 k-points) and 10 s (32 k-points, bands at 2 k-points) on 16 vCPUs (Intel Xeon).", "HSE06+SOC single point with band energies (4 atoms, 32 k-points, bands at 2 k-points): 74 s on 16 vCPUs (Intel Xeon).", "Together these used 25 vCPU-minutes."]}}